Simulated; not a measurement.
{"formula": "Ta2GeC", "space_group": "P6_3/mmc", "property": "relaxed structure and formation energy", "method": {"name": "r²SCAN", "program": "dft", "known_error": "On alloys and other crystals with few anions or none in our tests, it missed measured formation enthalpies by 0.05 eV per atom and volumes by 1.5% on average. Its competing phases and elements may have used any of our builds. Put on one zero, their energies agreed within 0.13 meV per atom in nine of ten, but about one magnetic run in fifty ended in another state."}, "notes": ["A learned potential took the relaxation's first steps, and DFT finished it. No distortion of lower symmetry was looked for, except any that an order of spins or orbitals brings, so the crystal may be unstable against one.", "The values with spin–orbit coupling rest on a further run, with no atom moved. All the others leave it out.", "The hull is built from a list of measured and predicted phases of these elements, in the same method. Most of those were relaxed by a learned potential and then loosely by DFT, which in a few left the potential's cell as it was.", "In our tests the cohesive energies of 22 transition metals missed by 0.4 eV per atom on average, and a compound carries its elements' errors in proportion.", "The states at the Fermi level are averaged over about 0.1 eV.", "The formation energy is relative to bcc Ta, diamond Ge and graphite.", "Our list of phases has no other structure of this formula, so none was compared."], "values": {"formation_energy_eV_per_atom": -0.535, "energy_above_hull_meV_per_atom": 1, "cohesive_energy_eV_per_atom": 7.39, "band_gap_eV": 0.0, "states_at_fermi_level_per_eV_per_atom": 0.29, "unenhanced_sommerfeld_coefficient_mJ_per_K2_per_mol_of_atoms": 0.67, "density_g_per_cm3": 13.11, "volume_Å3_per_atom": 14.14, "magnetic_order": "none", "formation_energy_with_spin_orbit_eV_per_atom": -0.535, "band_gap_with_spin_orbit_eV": 0.0, "states_at_fermi_level_with_spin_orbit_per_eV_per_atom": 0.28, "dimensions_of_bonding": 3, "is_polar": false, "nearest_neighbours_Å": {"Ta–C": 2.21, "Ta–Ge": 2.69}, "neighbours": {"Ta": "3 C at 2.21 Å, 3 Ge at 2.69 Å and 9 Ta (3 at 2.98 and 6 at 3.26 Å)", "Ge": "6 Ta at 2.69 Å [trigonal prism]", "C": "6 Ta at 2.21 Å [CTa₆ octahedron, angles 85 to 95°]"}, "shortest_distances_of_other_pairs_Å": {"Ge–Ge": 3.26}, "lowest_mixture_of_other_formulas": [{"formula": "Ta6C5", "space_group": "P3_112", "share_of_atoms": 0.5, "formation_energy_eV_per_atom": -0.718, "structure_is_by_analogy": true}, {"formula": "Ta10Ge6C", "space_group": "P-31m", "share_of_atoms": 0.386, "formation_energy_eV_per_atom": -0.458, "structure_is_by_analogy": true}, {"formula": "Ge", "share_of_atoms": 0.114}], "energy_above_that_mixture_meV_per_atom": 1}, "structure": {"cell": {"a": 3.257, "c": 12.316}, "sites": [["Ta", "4f", "1/3", "2/3", 0.5937], ["Ge", "2c", "1/3", "2/3", 0.25], ["C", "2a", 0, 0, 0]], "relaxed_in": "r²SCAN", "before_relaxation": {"source": "a calculated one, made by putting other elements into a structure from the Materials Project or the Crystallography Open Database and relaxing it with the learned potential PET-OMat", "space_group": "P6_3/mmc", "cell": {"a": 3.211, "c": 12.779}, "sites": [["Ta", "4f", "1/3", "2/3", 0.5932], ["Ge", "2c", "1/3", "2/3", 0.25], ["C", "2a", 0, 0, 0]]}}, "notes_on_the_results": {"notes": ["Through its 3 C, Ta shares edges with 3 Ta, and corners with 9 Ta (Ta–C–Ta 95 to 180°). That count leaves out Ge.", "The relaxed crystal is itself among the listed phases, one built by analogy with a form of Nb₂GeC.", "No lower state came from starting with parallel spins.", "Its electrons could fill whole bands, but these overlap the next by at least 1.26 eV."]}, "run_times": {"relaxation_and_ground_state": ["The learned potential PET-MAD, first guess at the structure, which DFT may not use (8 atoms): 13 s on 4 vCPUs (AMD EPYC).", "r²SCAN single point, 5 runs (8 atoms): from 6 s (363 k-points, light settings) to 13 s (900 k-points) on 4 vCPUs (AMD EPYC), summing to 49 s.", "r²SCAN relaxation (8 atoms, 432 k-points, 6 steps): 12 s on 4 vCPUs (AMD EPYC).", "r²SCAN single point with band energies (8 atoms, 576 k-points, bands at 184 k-points): 15 s on 4 vCPUs (AMD EPYC).", "r²SCAN single point with density of states (8 atoms, 243 k-points, 1,944-point k-mesh for the density of states): 12 s on 4 vCPUs (AMD EPYC).", "r²SCAN+SOC single point with density of states (8 atoms, 243 k-points, 1,944-point k-mesh for the density of states): 16 s on 16 vCPUs (AMD EPYC).", "Together these used 11 vCPU-minutes."]}}